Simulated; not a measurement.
{"formula": "Rb2Pd3Se4", "space_group": "Fddd", "property": "electric field gradients and quadrupole couplings", "method": {"name": "r²SCAN+rVV10", "program": "dft", "known_error": "In our tests on 74 crystals, 83 quadrupole couplings of various elements lay typically 10% from the measured ones, and within 25% four times in five, though small ones can be far off."}, "notes": ["The gradients are for atoms at rest. Vzz is the tensor's principal value of largest size. A coupling is the size of eQVzz/h, for the isotope's tabulated quadrupole moment Q (Stone, IAEA, INDC(NDS)-0833, 2021). A site's number counts its element's sites in the structure's order."], "caution": "Some of these results are doubtful; see the notes after them.", "structure": {"origin_choice": 2, "cell": {"a": 6.36, "b": 11.051, "c": 26.861}, "sites": [["Rb", "16g", 0.125, 0.125, 0.5502], ["Pd", "8a", 0.125, 0.125, 0.125], ["Pd", "16g", 0.125, 0.125, 0.3746], ["Se", "32h", 0.1217, 0.2914, 0.0637]], "relaxed_in": "r²SCAN+rVV10", "starting_structure": "a calculated one from the Materials Project"}, "values": {"sites": {"Rb": {"Vzz_1e21_V_per_m2": -2.62, "asymmetry": 0.83, "Vzz_axis": "towards a neighbouring Se", "isotope": "87Rb", "quadrupole_coupling_size_MHz": 8.45, "highest_NQR_line_MHz": 4.69}, "Pd1": {"Vzz_1e21_V_per_m2": null}, "Pd2": {"Vzz_1e21_V_per_m2": null}, "Se": {"Vzz_1e21_V_per_m2": -2.2, "asymmetry": 0.94}}}, "ground_state": {"method": "r²SCAN+rVV10", "program": "dft", "energy_above_hull_meV_per_atom": 0, "magnetic_order": "none"}, "notes_on_the_results": {"notes": ["In 10²¹ V/m², Vzz comes out as −5.01 (asymmetry 0.97) at Pd1 and +4.69 (asymmetry 0.77) at Pd2. That isn't given as a value, since it's what is left of large parts that cancel, on which our codes have disagreed.", "Where the asymmetry is near 1, Vzz's sign and axis say little.", "The remaining notes are on the crystal's structure and ground state.", "At its size, the gap in r²SCAN+rVV10 is typically 20 to 40% too narrow, by our tests, and can be under half the real one."]}, "run_times": {"this_property": ["r²SCAN+rVV10 single point with electric field gradients (18 atoms, 96 k-points): 19 s on 16 vCPUs (AMD EPYC)."]}}